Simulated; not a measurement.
{"material": "amorphous Si₉₄Al₆ oxide", "nominal_atomic_percent": {"Al": 2.02, "O": 66.33, "Si": 31.65}, "how_its_cells_were_made": "The learned potential PET-MAD-S 1.6 cooled 6 melts of about 101 atoms (starting temperature 4400 to 4500 K) at 96 to 99 K/ps, with its pressure corrected to DFT's, to 45% of their starting temperature, and then to 300 K in a few ps. VASP, in r²SCAN+rVV10 without spin, then relaxed each glass's atoms and volume at 0 K. Springs kept the hot anions from pairing. So fast a quench leaves more disorder than a real glass has, and the composition may really crystallise or unmix.", "cell": "Number 3 of 6. One cell's values scatter about the glass's.", "atoms_in_the_cell": {"Al": 2, "O": 67, "Si": 32}, "structure": {"method": "A learned potential's quench, last relaxed in r²SCAN+rVV10 by our DFT code.", "cubic_cell_side_angstrom": 11.67, "positions_angstrom": {"Al": [[9.02, 9.43, 1.9], [9.51, 5.77, 4.43]], "O": [[0.63, 0.86, 8.56], [9.64, 4.58, 10.35], [9.17, 4.02, 7.69], [11.07, 6.79, 4.46], [8.17, 8.43, 0.76], [0.87, 7.3, 6.32], [7.52, 3.52, 0.97], [1.91, 9.16, 8.03], [7.56, 1.42, 3.45], [6.56, 5.5, 2.37], [4.01, 1.34, 5.73], [2.13, 6.42, 11.25], [0.41, 9.45, 4.35], [5.4, 9.79, 0.19], [1.98, 5.89, 2.05], [6.3, 7.3, 9.42], [7.7, 8.32, 7.33], [3.48, 8.77, 10.2], [10.63, 2.11, 6.5], [6.11, 3.5, 3.91], [3.5, 7.46, 6.59], [9.97, 8.77, 5.8], [1.57, 0.11, 5.17], [11.62, 3.25, 8.51], [1.02, 10.43, 0.9], [4.21, 5.7, 9.72], [3.2, 7.37, 3.93], [8.95, 4.75, 3.16], [4.96, 7.23, 0.04], [2.8, 9.54, 5.37], [2.21, 10.99, 9.95], [3.15, 8.92, 1.13], [8.36, 6.83, 5.18], [2.04, 6.79, 8.66], [2.84, 0.07, 7.53], [11.09, 5.73, 8.59], [5.19, 0.26, 10.51], [1.09, 4.88, 6.84], [5.22, 8.75, 4.97], [7.63, 9.51, 5.08], [8.52, 3.18, 5.24], [8.48, 8.76, 9.78], [2.42, 10.61, 3.06], [3.19, 1.71, 9.56], [10.29, 9.52, 0.23], [8.3, 10.91, 2.25], [10.12, 7.15, 10.9], [5.01, 3.71, 1.33], [1.58, 5.35, 4.5], [6.36, 5.13, 11.04], [9.93, 8.65, 3.11], [0.48, 7.83, 1.11], [3.55, 11.52, 0.9], [6.55, 1.79, 5.89], [6.12, 0.45, 1.35], [8.86, 5.76, 0.88], [6.01, 10.97, 3.68], [8.53, 6.3, 8.68], [1.83, 4.51, 9.48], [0.76, 8.91, 10.4], [5.57, 2.75, 10.56], [11.52, 5.35, 0.49], [5.37, 1.39, 8.15], [4.04, 4.98, 3.42], [10.56, 4.76, 5.56], [5.71, 11.03, 6.32], [1.6, 2.2, 6.6]], "Si": [[1.1, 6.36, 0.81], [0.25, 9.17, 0.24], [4.83, 1.58, 9.67], [2.62, 5.86, 9.83], [7.99, 4.85, 1.88], [0.66, 4.69, 8.37], [7.03, 0.1, 2.67], [5.09, 11.38, 0.35], [2.2, 0.56, 8.94], [0.25, 2.05, 7.51], [5.38, 0.94, 6.57], [9.17, 8.42, 11.2], [5.4, 4.42, 2.78], [2.1, 9.42, 9.61], [6.11, 3.7, 0.11], [2.54, 10.4, 1.49], [0.49, 5.82, 5.61], [1.74, 10.33, 4.47], [4.26, 8.67, 11.64], [7.74, 7.68, 8.79], [9.6, 5.12, 8.81], [3.73, 8.24, 5.18], [2.7, 5.89, 3.48], [2.52, 0.93, 6.19], [2.07, 7.7, 7.34], [5.5, 6.35, 10.46], [10.06, 5.64, 11.52], [8.39, 8.3, 5.85], [9.72, 3.45, 6.28], [6.13, 10.09, 5.04], [7.19, 2.49, 4.59], [10.8, 8.47, 4.44]]}}, "density": {"method": "The volume that VASP's r²SCAN+rVV10 gave after the learned potential's quench.", "known_error": "It was 4% from the measured density (root mean square) in 45 oxide glasses and dense films.", "caution": "Some of these results are doubtful; see the notes after them.", "g_per_cm3": 2.12, "notes_on_the_results": {"caution": ["In this cell, 12% of the volume lies over 2.2 Å from any atom, where another cell of this glass has 5%. Such holes can put the density, the conductivity and the dielectric constants far under a dense film's."]}}, "thermal_conductivity": {"method": "Calculated by the harmonic theory of Allen and Feldman, in r²SCAN+rVV10 without spin, by our plane-wave PAW DFT code. That relaxed the cell's atoms again at its volume, to 0.003 eV/Å, and found its force constants by perturbation theory, at 500 eV and Γ. They were interpolated to 4×4×4 wavevectors, with the long-ranged forces of the Born charges. A mode's diffusivity sums its couplings to the others by the heat flux, and we gave that sum's delta function a Gaussian's standard deviation of 1.5 meV, which is four spacings of the lower half of the modes. The modes have Bose–Einstein statistics, and the structure is frozen at every temperature. Anharmonicity, the long free paths of sound waves, any electrons' heat and a film's interfaces are left out.", "known_error": "It usually reads low, and it failed its check on films. For about 55 bulk oxide glasses at room temperature, it gave a median 0.8 of the measured value, and 0.65 to 1.1 for eight in ten. About a quarter of those were measured as diffusivities, which we multiplied by our own heat capacities. For 19 oxide and nitride films the median was 0.8 too, but that range was 0.5 to 1.6, and it predicted the changes between one laboratory's films no better than assuming none. In–Zn and In–Ga–Zn oxides read 0.45 to 0.75, and no oxide of Hf or Zr could be checked. Other temperatures are nearly unchecked, and the cold values can be much lower still, as Si₃N₄'s was at 100 K.", "at_300_k_w_per_m_k": 0.857, "along_x_y_and_z_at_300_k_w_per_m_k": [0.865, 0.676, 1.03], "by_temperature_w_per_m_k": {"100 K": 0.409, "150 K": 0.58, "200 K": 0.701, "250 K": 0.79, "300 K": 0.857, "400 K": 0.949, "500 K": 1.01, "600 K": 1.04}}, "dielectric_response": {"method": "Perturbation theory in r²SCAN+rVV10 by our DFT code, on a shifted 2×2×2 mesh, with the ions' part from the harmonic modes at Γ. One soft mode can dominate that part in a cell.", "known_error": "These weren't themselves checked against measurements. In 356 oxide cells both constants were a median 2% above those of a method in VASP, whose static constant erred by about 25% against measured oxides. That one was 1.6 to 1.8 times too high for five of nine films with much La or Zr, and only 0.4 to 0.6 of the four highest measured constants, those of Nb₂O₅, SrTa₂O₆, LaLuO₃ and a bismuth borate.", "electronic_dielectric_constant": 2.08, "static_dielectric_constant": 3.79, "mean_born_charges_e": {"Al": 2.59, "O": -1.59, "Si": 3.16}}, "run_times": ["r²SCAN+rVV10 relaxation, perturbation theory with a field and Allen–Feldman sums in our DFT code (101 atoms): 744 s on 16 vCPUs (AMD EPYC)."]}